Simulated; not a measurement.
{"material": "amorphous SiO₂/largely crystalline HfO₂ with an oxide layer of 75% Ba and 25% Ca", "family": "dipole layers between amorphous silica and largely crystalline hafnia", "design": {"dopant": "Ca", "codopant": "Ba", "share": 75}, "added_cations_1e14_per_cm2": {"Ba": 5.44, "Ca": 1.81}, "method": "Learned potentials made this structure. NEP89 quenched the two films, and PET-MAD relaxed them, and then, with every mass set to 25 u, melted the middle of the stack at 5000 K, held it at 3200 K for 4.5 ps, cooled it to 1400 K in 9 ps and then to 100 K, and relaxed it. r²SCAN at 500 eV (PAW, Γ point, dipole correction) then relaxed it for up to 12 steps, towards 0.12 eV/Å. Atoms tagged 0 stayed where the potentials put them, and those tagged 2 moved as one body. The undoped stacks' and crystalline oxides' values were calculated beforehand in the DFT code, with the same PAW files. A threshold shift is the vacuum step of a blank, which is the same stack with a layer of HfO₂, less this stack's.", "check_against_measurements": "This method missed its check: for six elements, differences between mean shifts were 0.32 V off, where 0.25 was allowed and predicting no change gives 0.44. That supports a large change's direction, and not its size. The other quantities are unchecked. No measured shift was compared for Ba. No measured shift was compared for Ca.", "limits": "There is no silicon channel, gate metal or fixed charge, and the layer was put at the interface by hand. The potentials have no explicit long-range electrostatics. PET-MAD's energies favour large dipoles more than r²SCAN's do, so it probably exaggerates differences between layers. The slab's free faces can set its gap. The melt's height is fixed by an assumed volume for each oxide, which the added thickness mostly repeats.", "note": "This is one small glass. Its step scatters from glass to glass by 0.6 to 1.2 V, depending on the layer, so only the mean of many is a prediction. A state's shares are as the DFT code divides it among the atoms, and another division would give other shares.", "zero_of_the_shifts": "The blank only adds HfO₂ to HfO₂, which should shift nothing, yet its vacuum step lies 0.26 ± 0.05 V from that of the stack with no layer, for an unknown cause. So the zero of these shifts is unsure by about that much, and those from the blank were mostly more negative than the measured ones.", "threshold_shift_of_all_cells_V": {"mean": -1.33, "standard_error": 0.085, "cells": 128, "mean_from_the_stack_with_no_layer": -1.065}, "r2SCAN": {"vacuum_step_hafnia_less_silica_eV": 0.086, "slab_gap_eV": 3.871, "highest_filled_state_shares": {"O": 0.95, "Si": 0.0, "Hf": 0.05, "Ba": 0.0, "Ca": 0.0}, "lowest_empty_state_shares": {"O": 0.63, "Si": 0.19, "Hf": 0.01, "Ba": 0.16, "Ca": 0.01}, "threshold_shift_V": -1.725, "largest_force_left_eV_per_angstrom": 0.96, "dopants": {"Ba": {"effective_coordination_number": 5.46, "oxygen_bond_angstrom": 2.691, "share_of_its_oxygens_on_Si": 0.55, "share_of_its_oxygens_on_Hf": 0.66}, "Ca": {"effective_coordination_number": 5.61, "oxygen_bond_angstrom": 2.37, "share_of_its_oxygens_on_Si": 0.5, "share_of_its_oxygens_on_Hf": 0.58}}, "Si_O_Si_bridges": 41, "oxygens_on_one_Si": 14, "O_O_bonds": 0}, "HSE06_on_that_structure": {"vacuum_step_hafnia_less_silica_eV": -0.001, "slab_gap_eV": 4.853}, "structure_from_the_learned_potentials": {"cell_angstrom": [10.5, 10.5, 29.0], "elements": "O O Si O Si O Si O O O O Si O Si O O Si O O O O O O Si O O O O Si O O O Si Si Si O O Si O O Si O Si O O Si Si O O Si O Si Si O Si Si O O O O O O O O O O O Si O O Si Si O O Hf Hf O O O Hf Hf O O O O Hf Hf O Hf O Hf Hf O O O O O O O Hf Hf O O O O O O O O O Hf Hf O O O Hf Hf O O Hf O Hf O O O O Hf O Hf Hf O Hf Hf O O O O O Hf O Hf O O O Ba O Ca Ba Ca O O O O Ba O O O Ba Ba Ba", "tags": "0000110011101101010100000011000010000101101100111010111101000110010010101112212211121221222121112122111121111221121212222122211122211222121212211111111111111111", "positions_angstrom": [[2.664, 7.051, 7.265], [5.564, 3.476, 7.737], [6.219, 0.589, 6.766], [2.446, 10.055, 8.676], [7.034, 3.229, 18.274], [8.517, 1.308, 10.32], [6.163, 3.412, 6.236], [1.375, 8.033, 5.232], [0.3, 1.087, 11.797], [8.327, 8.117, 14.033], [2.518, 7.272, 12.527], [8.824, 4.387, 7.054], [10.046, 7.478, 12.063], [5.329, 2.668, 11.295], [7.292, 1.156, 7.878], [0.787, 5.682, 10.493], [5.41, 6.345, 5.742], [3.916, 6.969, 9.687], [6.736, 7.254, 5.433], [10.312, 10.242, 9.607], [0.376, 8.959, 7.484], [8.032, 5.595, 7.734], [9.531, 3.603, 8.294], [0.558, 3.048, 8.316], [3.46, 4.846, 8.315], [6.916, 9.828, 6.032], [7.792, 3.114, 19.736], [7.355, 5.966, 10.111], [0.179, 8.973, 5.885], [4.008, 6.889, 5.048], [3.392, 2.081, 8.337], [5.607, 4.732, 5.419], [0.325, 4.168, 11.06], [7.649, 8.38, 6.224], [3.836, 6.4, 8.192], [9.908, 4.815, 5.913], [5.872, 1.86, 5.769], [3.616, 6.986, 13.667], [5.21, 6.528, 7.341], [1.257, 8.218, 10.024], [7.669, 4.382, 10.537], [7.77, 8.082, 7.834], [9.437, 8.718, 12.969], [9.472, 7.226, 9.472], [9.162, 8.438, 5.586], [3.307, 0.58, 7.714], [8.086, 6.783, 8.804], [4.1, 5.427, 13.56], [9.177, 4.277, 11.157], [0.934, 4.253, 5.808], [4.507, 2.108, 12.494], [4.21, 3.451, 8.6], [7.307, 1.758, 9.393], [5.946, 1.491, 10.279], [0.951, 9.388, 8.907], [9.68, 0.386, 10.967], [0.987, 2.714, 5.186], [4.427, 3.586, 10.228], [1.383, 4.032, 7.337], [1.86, 5.415, 5.175], [4.829, 0.07, 7.462], [0.92, 3.164, 9.875], [7.391, 3.379, 9.332], [2.594, 0.757, 6.259], [7.766, 3.491, 6.254], [6.567, 3.835, 11.661], [0.278, 0.039, 5.379], [2.464, 6.873, 5.645], [8.851, 9.76, 11.872], [0.528, 1.597, 7.568], [0.139, 7.161, 10.586], [1.073, 1.298, 6.038], [4.936, 7.918, 13.398], [7.06, 4.868, 18.232], [6.179, 6.828, 17.997], [2.531, 8.732, 23.531], [1.061, 8.735, 22.137], [4.511, 5.605, 17.978], [9.032, 8.743, 21.93], [2.533, 1.73, 23.53], [8.716, 8.613, 19.616], [10.171, 8.99, 18.344], [7.439, 6.93, 19.738], [1.386, 10.483, 23.951], [1.369, 10.042, 16.586], [2.532, 5.228, 23.528], [10.449, 3.481, 22.415], [2.931, 3.096, 19.028], [7.786, 5.234, 23.515], [3.83, 6.981, 23.901], [5.195, 6.982, 22.425], [4.41, 1.786, 19.64], [3.829, 10.481, 23.906], [5.036, 3.609, 20.374], [1.115, 3.916, 16.684], [5.159, 10.497, 20.35], [9.032, 1.732, 21.933], [8.06, 0.036, 19.305], [1.064, 5.231, 22.132], [5.193, 10.482, 22.428], [3.802, 5.136, 19.779], [8.732, 5.23, 15.235], [2.863, 9.884, 14.155], [1.906, 5.412, 19.282], [3.778, 8.736, 21.945], [9.793, 4.961, 18.17], [9.954, 6.911, 20.196], [5.091, 8.536, 18.04], [0.129, 1.679, 18.343], [6.308, 8.734, 22.132], [5.196, 3.481, 22.425], [9.613, 3.752, 16.216], [10.277, 3.493, 20.316], [6.31, 1.73, 22.138], [6.446, 6.791, 15.967], [10.451, 6.983, 22.414], [1.235, 10.251, 18.635], [9.083, 6.986, 23.883], [6.639, 10.48, 23.95], [7.785, 8.734, 23.517], [9.036, 5.234, 21.93], [1.509, 8.785, 15.078], [1.385, 3.482, 23.952], [9.081, 10.485, 23.893], [3.782, 1.729, 21.944], [3.147, 0.367, 18.904], [1.045, 3.67, 18.71], [0.06, 7.461, 15.977], [7.787, 1.731, 23.521], [10.447, 10.485, 22.418], [3.83, 3.478, 23.901], [8.608, 7.117, 15.826], [4.042, 8.888, 19.701], [6.31, 5.234, 22.131], [6.64, 3.486, 23.946], [1.388, 6.98, 23.946], [4.713, 6.971, 20.25], [9.08, 3.484, 23.886], [8.653, 5.263, 19.817], [3.782, 5.228, 21.944], [9.187, 1.559, 19.846], [1.064, 1.734, 22.136], [6.641, 6.984, 23.944], [2.196, 8.5, 19.13], [6.657, 5.961, 13.38], [8.024, 7.97, 17.57], [3.034, 5.363, 11.284], [9.175, 0.242, 16.335], [0.72, 6.988, 18.244], [0.015, 9.454, 13.914], [5.688, 2.333, 18.132], [1.236, 3.993, 12.329], [0.027, 0.047, 20.363], [3.503, 4.613, 15.989], [9.943, 2.248, 15.095], [2.998, 7.268, 15.191], [8.12, 2.679, 17.17], [4.908, 9.32, 15.561], [1.63, 1.783, 13.645], [3.638, 9.234, 11.374]]}, "structure_after_r2SCAN": {"cell_angstrom": [10.5, 10.5, 29.0], "elements": "O O Si O Si O Si O O O O Si O Si O O Si O O O O O O Si O O O O Si O O O Si Si Si O O Si O O Si O Si O O Si Si O O Si O Si Si O Si Si O O O O O O O O O O O Si O O Si Si O O Hf Hf O O O Hf Hf O O O O Hf Hf O Hf O Hf Hf O O O O O O O Hf Hf O O O O O O O O O Hf Hf O O O Hf Hf O O Hf O Hf O O O O Hf O Hf Hf O Hf Hf O O O O O Hf O Hf O O O Ba O Ca Ba Ca O O O O Ba O O O Ba Ba Ba", "tags": "0000110011101101010100000011000010000101101100111010111101000110010010101112212211121221222121112122111121111221121212222122211122211222121212211111111111111111", "positions_angstrom": [[2.664, 7.051, 7.265], [5.564, 3.476, 7.737], [6.219, 0.589, 6.766], [2.446, 10.055, 8.676], [8.094, 3.455, 17.817], [8.527, 1.172, 10.112], [6.163, 3.412, 6.236], [1.375, 8.033, 5.232], [0.015, 1.975, 11.66], [9.112, 8.469, 14.053], [3.048, 7.329, 12.712], [8.824, 4.387, 7.054], [10.116, 7.544, 11.854], [5.448, 2.814, 11.333], [7.292, 1.156, 7.878], [0.848, 5.536, 10.543], [5.41, 6.345, 5.742], [3.981, 6.958, 9.673], [6.736, 7.254, 5.433], [10.688, 10.377, 9.851], [0.376, 8.959, 7.484], [8.032, 5.595, 7.734], [9.531, 3.603, 8.294], [0.558, 3.048, 8.316], [3.46, 4.846, 8.315], [6.916, 9.828, 6.032], [8.839, 3.336, 19.274], [7.479, 5.988, 10.111], [0.179, 8.973, 5.885], [4.008, 6.889, 5.048], [3.392, 2.081, 8.337], [5.607, 4.732, 5.419], [0.437, 3.9, 11.153], [7.649, 8.38, 6.224], [3.836, 6.4, 8.192], [9.908, 4.815, 5.913], [5.872, 1.86, 5.769], [4.395, 6.986, 13.584], [5.21, 6.528, 7.341], [1.35, 8.083, 9.885], [7.796, 4.386, 10.496], [7.77, 8.082, 7.834], [10.013, 8.907, 12.775], [9.609, 7.134, 9.304], [9.162, 8.438, 5.586], [3.307, 0.58, 7.714], [8.146, 6.782, 8.78], [4.725, 5.415, 13.502], [9.273, 4.242, 11.152], [0.934, 4.253, 5.808], [4.702, 2.436, 12.645], [4.21, 3.451, 8.6], [7.283, 1.777, 9.376], [5.981, 1.543, 10.359], [1.001, 9.355, 8.927], [9.81, 0.718, 10.968], [0.987, 2.714, 5.186], [4.482, 3.601, 10.225], [1.383, 4.032, 7.337], [1.86, 5.415, 5.175], [4.829, 0.07, 7.462], [1.086, 3.144, 9.8], [7.417, 3.39, 9.308], [2.594, 0.757, 6.259], [7.766, 3.491, 6.254], [6.711, 3.893, 11.634], [0.278, 0.039, 5.379], [2.464, 6.873, 5.645], [9.21, 10.079, 11.987], [0.528, 1.597, 7.568], [0.251, 7.016, 10.444], [1.073, 1.298, 6.038], [5.668, 7.803, 12.957], [8.166, 5.089, 17.722], [7.149, 7.008, 17.625], [3.687, 8.956, 22.91], [2.217, 8.959, 21.516], [5.593, 5.66, 17.384], [10.188, 8.967, 21.309], [3.689, 1.954, 22.909], [9.824, 8.787, 19.108], [11.23, 9.196, 17.761], [8.52, 7.106, 19.338], [2.542, 10.708, 23.33], [2.3, 10.264, 15.9], [3.688, 5.452, 22.907], [11.605, 3.706, 21.794], [3.994, 3.31, 18.404], [8.942, 5.458, 22.894], [4.986, 7.205, 23.28], [6.351, 7.207, 21.804], [5.458, 1.992, 19.092], [4.985, 10.705, 23.285], [6.116, 3.822, 19.759], [2.163, 3.954, 16.031], [6.258, 10.73, 19.728], [10.188, 1.957, 21.312], [9.164, 0.222, 18.74], [2.22, 5.455, 21.511], [6.349, 10.706, 21.806], [4.832, 5.32, 19.17], [9.645, 5.277, 14.73], [3.756, 9.979, 13.466], [2.958, 5.623, 18.656], [4.934, 8.96, 21.324], [10.864, 5.204, 17.506], [11.097, 7.122, 19.574], [6.182, 8.787, 17.464], [1.204, 1.902, 17.719], [7.464, 8.958, 21.51], [6.352, 3.706, 21.804], [10.63, 3.814, 15.652], [11.376, 3.724, 19.683], [7.466, 1.955, 21.517], [7.433, 6.942, 15.579], [11.607, 7.207, 21.792], [2.284, 10.488, 17.935], [10.239, 7.21, 23.262], [7.796, 10.704, 23.328], [8.941, 8.958, 22.896], [10.192, 5.459, 21.309], [2.446, 8.865, 14.451], [2.541, 3.707, 23.33], [10.237, 10.709, 23.272], [4.938, 1.953, 21.323], [4.222, 0.604, 18.262], [2.097, 3.89, 18.058], [1.001, 7.631, 15.397], [8.943, 1.956, 22.9], [11.603, 10.709, 21.797], [4.986, 3.702, 23.28], [9.598, 7.118, 15.542], [5.093, 9.148, 19.082], [7.466, 5.458, 21.51], [7.796, 3.71, 23.325], [2.544, 7.204, 23.325], [5.808, 7.176, 19.549], [10.236, 3.708, 23.265], [9.777, 5.486, 19.242], [4.938, 5.453, 21.323], [10.279, 1.786, 19.222], [2.22, 1.958, 21.515], [7.798, 7.208, 23.323], [3.275, 8.754, 18.474], [7.497, 6.031, 13.193], [9.065, 8.076, 17.199], [3.126, 5.389, 11.446], [9.925, 0.246, 15.973], [1.879, 7.227, 17.584], [0.94, 9.521, 13.173], [6.726, 2.601, 17.55], [1.508, 4.005, 12.332], [1.163, 0.309, 19.738], [4.744, 4.021, 15.638], [10.716, 2.211, 14.663], [4.037, 7.64, 15.061], [9.194, 2.838, 16.78], [5.977, 9.413, 14.988], [2.192, 1.666, 13.222], [4.217, 9.109, 11.113]]}, "run_times": ["melt and quench of 2 cells with the learned potential PET-MAD, 64 runs (160 atoms): 2,040 to 4,809 s each on 4 vCPUs (AMD EPYC, Intel Xeon).", "r²SCAN relaxation, 128 runs (160 atoms): 93 to 1,182 s each on 16 vCPUs (AMD EPYC, Intel Xeon).", "HSE06 single point, 4 runs (160 atoms): 399 to 710 s each on 16 vCPUs (AMD EPYC, Intel Xeon)."]}